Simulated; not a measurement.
{"formula": "Sr2ZnRuO6", "space_group": "P2_1/c", "property": "magnetic moments under pressure", "method": {"name": "r²SCAN, from cells of slightly less and more volume with the shape and atoms relaxed, at 0 K", "program": "dft", "known_error": "In our tests of r²SCAN on three strongly magnetic metals, the net moment's fall with pressure was within 12% of the measured one in two of them, but three times too small in YFe₂, and in 29 crystals whose d ln m/d ln V was 1 or more, another meta-GGA found no magnetic order in half, and typically differed by a factor of two in the rest."}, "notes": ["The remaining notes are on the crystal's structure and ground state.", "Without a U, r²SCAN can turn an insulating oxide or halide with moments into a metal.", "r²SCAN can give a metal moments that are too large, or that the real one lacks, and can choose the wrong order."], "caution": "Some of these results are doubtful; see the notes after them.", "structure": {"cell": {"a": 5.594, "b": 5.559, "c": 9.647, "beta": 125.36}, "sites": [["Sr", "4e", 0.2519, 0.0161, 0.7496], ["Zn", "2a", 0, 0, 0], ["Ru", "2d", 0.5, 0, 0.5], ["O", "4e", 0.2103, 0.004, 0.2592], ["O", "4e", 0.2643, 0.72, 0.0257], ["O", "4e", 0.3073, 0.2369, 0.0252]], "relaxed_in": "r²SCAN", "starting_structure": "a calculated one from the Open Quantum Materials Database"}, "values": {"log_moment_slope_with_log_volume": 0.06, "hydrostatic_bulk_modulus_GPa": 148}, "ground_state": {"method": "r²SCAN", "program": "dft", "energy_above_hull_meV_per_atom": 10, "magnetic_order": "ferromagnetic"}, "notes_on_the_results": {"notes": ["With 2% less and more volume (steps of 0.02 in ln V), and the shape and atoms relaxed, in the same magnetic order, the pressure changes by +3.11 and −2.83 GPa, which is a bulk modulus of 148 GPa. Each 1% of volume changes a by 0.29%, b by 0.37% and c by 0.32%, and the angles too.", "The integral of the spin density's size, which is 0.21 μB per atom, changes by −0.11% when squeezed and by +0.11% when stretched, so d ln m/d ln V is 0.06. The net moment doesn't change.", "Its elastic constants didn't settle whether the structure is mechanically stable, and these results are for it with its symmetry kept.", "The remaining notes are on the crystal's structure and ground state.", "The ground state leaves out spin–orbit coupling, which is strong on Ru, and can change or remove the moments, and with them the order and any gap."]}, "run_times": {"this_property": ["r²SCAN relaxation in a fixed cell, 7 runs (20 atoms, 350 k-points, spin-polarised): from 43 s (2 steps) to 1.7 min (5 steps) on 16 vCPUs (AMD EPYC), summing to 8.2 min."]}}